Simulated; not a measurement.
{"formula": "BaBiCuSe3", "space_group": "P2_1/m", "property": "relaxed structure and formation energy", "method": {"name": "r²SCAN+rVV10", "program": "dft", "known_error": "On compounds with a large volume per atom in our tests, it missed measured formation enthalpies by 0.06 eV per atom and volumes by 1.7% on average. Its competing phases and elements may have used any of our builds. Put on one zero, their energies agreed within 0.13 meV per atom in nine of ten, but about one magnetic run in fifty ended in another state."}, "notes": ["A learned potential took the relaxation's first steps, and DFT finished it. No distortion of lower symmetry was looked for, except any that an order of spins or orbitals brings, so the crystal may be unstable against one.", "The values with spin–orbit coupling rest on a further run, with no atom moved. All the others leave it out. In our tests on four compounds of Pb, formation energies lay 0.12 eV per atom below measured enthalpies on average without the coupling, and 0.03 below with it.", "The hull is built from a list of measured and predicted phases of these elements, in the same method. Most of those were relaxed by a learned potential and then loosely by DFT, which in a few left the potential's cell as it was.", "In our tests the cohesive energies of 22 transition metals missed by 0.4 eV per atom on average, and a compound carries its elements' errors in proportion.", "Without spin–orbit coupling, which lowers free atoms of Tl, Pb, Bi and Po, the cohesive energy is too high.", "A label such as Se1 counts that element's sites, in the structure's order.", "The formation energy is relative to bcc Ba, rhombohedral Bi, fcc Cu and trigonal Se.", "Its two gaps alone don't show whether spin–orbit coupling has inverted the bands.", "r²SCAN+rVV10 puts Cu's and Ag's filled d levels too high, so such a compound's gap is typically 0.6 to 1.1 eV too narrow, and can close.", "With spin–orbit coupling a gap in r²SCAN+rVV10 is usually too narrow, unless the bands are inverted, so it needn't be nearer the real one than the gap without."], "values": {"formation_energy_eV_per_atom": -1.036, "energy_above_hull_meV_per_atom": 14, "cohesive_energy_eV_per_atom": 3.87, "band_gap_eV": 0.87, "gap_is_direct": false, "least_direct_gap_eV": 0.91, "density_g_per_cm3": 6.46, "volume_Å3_per_atom": 27.72, "magnetic_order": "none", "formation_energy_with_spin_orbit_eV_per_atom": -0.985, "band_gap_with_spin_orbit_eV": 0.32, "least_direct_gap_with_spin_orbit_eV": 0.36, "dimensions_of_bonding": 3, "is_polar": false, "nearest_neighbours_Å": {"Cu–Se": 2.45, "Bi–Se": 2.88, "Ba–Se": 3.25}, "neighbours": {"Ba": "7 Se at 3.25 to 3.39 Å", "Bi": "6 Se at 2.88 to 2.96 Å [BiSe₆ octahedron]", "Cu": "4 Se (1 at 2.45 and 3 at 2.55 Å) and 2 Cu at 2.69 Å [CuSe₄ tetrahedron, angles 104 to 115°]", "Se1": "1 Cu at 2.55 Å, 2 Bi at 2.93 Å and 3 Ba (2 at 3.31 and 1 at 3.39 Å)", "Se2": "3 Bi (2 at 2.94 and 1 at 2.96 Å) and 2 Ba at 3.30 Å", "Se3": "3 Cu (1 at 2.45 and 2 at 2.55 Å), 1 Bi at 2.88 Å and 2 Ba at 3.25 Å"}, "shortest_distances_of_other_pairs_Å": {"Ba–Cu": 3.45, "Bi–Cu": 3.58}, "lowest_mixture_of_other_formulas": [{"formula": "BaBi2Se4", "space_group": "P-6", "share_of_atoms": 0.583, "formation_energy_eV_per_atom": -1.04, "structure_is_by_analogy": true}, {"formula": "BaCu2Se2", "space_group": "Pnma", "share_of_atoms": 0.417, "formation_energy_eV_per_atom": -1.062, "structure_is_from": "the Materials Project"}], "energy_above_that_mixture_meV_per_atom": 13}, "structure": {"cell": {"a": 8.942, "b": 4.189, "c": 9.164, "beta": 104.28}, "sites": [["Ba", "2e", 0.1844, 0.25, 0.2452], ["Bi", "2e", 0.6685, 0.25, 0.1574], ["Cu", "2e", 0.0721, 0.25, 0.5795], ["Se", "2e", 0.1084, 0.25, 0.8645], ["Se", "2e", 0.5568, 0.25, 0.8248], ["Se", "2e", 0.7912, 0.25, 0.4789]], "relaxed_in": "r²SCAN+rVV10", "before_relaxation": {"source": "a calculated one from the Alexandria database", "space_group": "P2_1/m", "cell": {"a": 9.061, "b": 4.244, "c": 9.291, "beta": 103.9}, "sites": [["Ba", "2e", 0.1812, 0.25, 0.2449], ["Bi", "2e", 0.667, 0.25, 0.158], ["Cu", "2e", 0.0729, 0.25, 0.5797], ["Se", "2e", 0.1112, 0.25, 0.8639], ["Se", "2e", 0.5596, 0.25, 0.8298], ["Se", "2e", 0.7921, 0.25, 0.4798]]}}, "notes_on_the_results": {"notes": ["Through its 7 Se, Ba shares faces with 2 Ba, edges with 2 Ba, 4 Bi and 3 Cu, and corners with 6 Bi and 3 Cu. Through its 6 Se, Bi shares edges with 4 Ba, 4 Bi and 2 Cu, and corners with 6 Ba and 1 Cu. Through its 4 Se, Cu shares edges with 3 Ba, 2 Bi and 2 Cu, and corners with 3 Ba, 1 Bi and 2 Cu (Cu–Se–Cu 111°).", "The crystal lies 14 meV per atom above another structure of this formula, one built by analogy with a form of BaLaCuSe₃, in space group Pnma. That structure has a formation energy of −1.050 eV per atom and 26.3 Å³ per atom, and is listed with 24 atoms in its primitive cell. On its own mesh of k-points, that structure's gap is 1.5 eV in r²SCAN+rVV10.", "The relaxed crystal is itself among the listed phases, one from Alexandria.", "No moments survive from a start with parallel spins.", "The band gap is indirect, from the zone-boundary point k = (0, 0, 0.5) to the zone-boundary point k = (0.5, 0, 0). The least direct gap lies at a point near k = (0.53, 0, −0.21). Here k is in the reciprocal axes of the conventional cell."]}, "run_times": {"relaxation_and_ground_state": ["The learned potential PET-MAD, first guess at the structure, which DFT may not use (12 atoms): 13 s on 4 vCPUs (AMD EPYC).", "r²SCAN+rVV10 single point, 3 runs (12 atoms): from 10 s (24 k-points, spin-polarised) to 20 s (36 k-points) on 4 vCPUs, summing to 46 s.", "r²SCAN+rVV10 single point (12 atoms, 144 k-points): 24 s on 16 vCPUs (Intel Xeon).", "r²SCAN+rVV10 relaxation (12 atoms, 60 k-points, 6 steps): 25 s on 4 vCPUs (AMD EPYC 9R45).", "r²SCAN+rVV10 single point with band energies (12 atoms, 72 k-points, bands at 142 k-points): 3 s on one H100 GPU.", "r²SCAN+rVV10 single point with band energies, 2 runs (12 atoms, 72 k-points): 29 s (bands at 44 k-points) and 32 s (bands at 11 k-points) on 4 vCPUs (Intel Xeon).", "r²SCAN+rVV10+SOC single point with band energies (12 atoms, 36 k-points, bands at 15 k-points): 3 s on one H100 GPU.", "r²SCAN+rVV10+SOC single point with band energies (12 atoms, 36 k-points, with a search for the band edges over many further k-points): 13 s on 16 vCPUs (AMD EPYC).", "Together these used 20 vCPU-minutes and 7 s of an H100."]}}